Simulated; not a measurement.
{"formula": "CsErTa6Br18", "space_group": "P-31c", "property": "relaxed structure and formation energy", "method": {"name": "r²SCAN+rVV10", "program": "our DFT code"}, "notes": ["A learned potential took the relaxation's first steps, and DFT finished it. No distortion of lower symmetry was looked for, except any that an order of spins or orbitals brings, so the crystal may be unstable against one.", "The values with spin–orbit coupling rest on a further run, with no atom moved. All the others leave it out.", "The hull is built from a list of measured and predicted phases of these elements, in the same method. Most of those were relaxed by a learned potential and then loosely by DFT, which in a few left the potential's cell as it was.", "A label such as Br1 counts that element's sites, in the structure's order.", "Our list of phases has no other structure of this formula, so none was compared.", "Er is calculated as trivalent, with its 4f electrons held in the core, so their moment and levels are left out. Its PAW file is pslibrary's, regenerated with an added f projector that was set by agreement with VASP.", "Holding 4f in the core leaves false steps in formation energy from one lanthanide to the next. The energy above the hull mostly cancels these steps. A frozen 4f shell overstates the lanthanides' contraction. In our r²SCAN tests against measured cells, insulators' volumes were typically 2% too large with Pr or Nd and 1 to 2% too small with Dy to Tm, against 0.5% too large with Y, La or Lu.", "The gap of a halide in r²SCAN+rVV10 is typically 25 to 35% too narrow, by our tests.", "Its values with spin–orbit coupling are our DFT code's without it, plus the changes that VASP finds in r²SCAN, since our DFT code can't add it with our PAW files that hold 4f electrons in the core."], "structure": {"cell": {"a": 9.666, "c": 18.075}, "sites": [["Cs", "2c", "1/3", "2/3", 0.25], ["Er", "2d", "2/3", "1/3", 0.25], ["Ta", "12i", 0.0371, 0.188, 0.565], ["Br", "12i", 0.0448, 0.235, 0.338], ["Br", "12i", 0.0823, 0.4499, 0.6615], ["Br", "12i", 0.1444, 0.4237, 0.0009]], "relaxed_in": "r²SCAN+rVV10", "before_relaxation": {"source": "a calculated one from the Materials Project", "space_group": "P-31c", "cell": {"a": 9.943, "c": 18.493}, "sites": [["Cs", "2c", "1/3", "2/3", 0.25], ["Er", "2d", "2/3", "1/3", 0.25], ["Ta", "12i", 0.0376, 0.1847, 0.5641], ["Br", "12i", 0.0459, 0.2303, 0.3405], ["Br", "12i", 0.0878, 0.4481, 0.6623], ["Br", "12i", 0.1395, 0.4144, 0.0009]]}}, "values": {"formation_energy_eV_per_atom": -1.3, "energy_above_hull_meV_per_atom": 0, "band_gap_eV": 1.31, "gap_is_direct": true, "least_direct_gap_eV": 1.31, "density_g_per_cm3": 6.41, "volume_Å3_per_atom": 28.13, "magnetic_order_without_4f_moments": "none", "formation_energy_with_spin_orbit_eV_per_atom": -1.293, "band_gap_with_spin_orbit_eV": 1.22, "least_direct_gap_with_spin_orbit_eV": 1.22, "dimensions_of_bonding": 3, "is_polar": false, "nearest_neighbours_Å": {"Ta–Br": 2.59, "Er–Br": 2.78, "Cs–Br": 3.93}, "neighbours": {"Cs": "12 Br (6 at 3.93 and 6 at 4.01 Å)", "Er": "6 Br at 2.78 Å [ErBr₆ octahedron, angles 82 to 99°]", "Ta": "5 Br (1 at 2.59, 3 at 2.60 and 1 at 2.92 Å) and 4 Ta (2 at 2.88 and 2 at 2.89 Å)", "Br1": "2 Ta at 2.59 and 2.60 Å (68° apart) and 1 Cs at 4.01 Å", "Br2": "1 Er at 2.78 Å, 1 Ta at 2.92 Å and 1 Cs at 3.93 Å", "Br3": "2 Ta at 2.60 Å (67° apart)"}, "lowest_mixture_of_other_formulas": [{"formula": "Ta3Br7", "space_group": "Cmce", "share_of_atoms": 0.769, "formation_energy_eV_per_atom": -1.021, "structure_is_from": "the Materials Project"}, {"formula": "Cs3Er2Br9", "space_group": "R-3c", "share_of_atoms": 0.135, "formation_energy_eV_per_atom": -2.173, "structure_is_from": "the Materials Project"}, {"formula": "CsEr2Br7", "space_group": "Pnma", "share_of_atoms": 0.096, "formation_energy_eV_per_atom": -2.145, "structure_is_by_analogy": true}], "energy_above_that_mixture_meV_per_atom": -16}, "notes_on_the_results": {"notes": ["Through its 6 Br, Er shares corners with 6 Ta. Through its 5 Br, Ta shares corners with 1 Er and 4 Ta (Ta–Br–Ta 67 to 68°). That count leaves out Cs.", "The formation energy is relative to bcc Cs, hcp Er (taken without spin, though weak 5d moments would lower that metal by about 20 meV per atom in r²SCAN with 4f frozen), bcc Ta and solid Br₂.", "The relaxed crystal is itself among the listed phases, one from the Materials Project, and the Materials Project or the COD lists a sample in its space group.", "No moments survive from a start with parallel spins.", "The band gap is direct, at Γ.", "In VASP's r²SCAN, the gap with spin–orbit coupling is 1.22 eV, against 1.31 eV without it."], "on_the_method": {"known_error": "On compounds with a large volume per atom in our tests, it missed measured formation enthalpies by 0.06 eV per atom and volumes by 1.7% on average. Its competing phases and elements may have used any of our builds. Put on one zero, their energies agreed within 0.13 meV per atom in nine of ten, but about one magnetic run in fifty ended in another state."}}, "run_times": {"relaxation_and_ground_state": ["The learned potential PET-OMat, first guess at the structure, which DFT may not use (52 atoms): 15 s on 4 vCPUs (AMD EPYC).", "Our DFT code, r²SCAN+rVV10 single point, 2 runs (52 atoms): 22 s (32 k-points) and 25 s (12 k-points, spin-polarised) on 16 vCPUs (AMD EPYC).", "Our DFT code, r²SCAN+rVV10 relaxation (52 atoms, 12 k-points, 5 steps): 28 s on 16 vCPUs (AMD EPYC).", "Our DFT code, r²SCAN+rVV10 single point with band energies, 2 runs (52 atoms, 12 k-points): 13 s (bands at 3 k-points) and 34 s (bands at 18 k-points) on 16 vCPUs (AMD EPYC)."]}}